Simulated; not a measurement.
{"formula": "MgZn3Se4", "space_group": "P-43m", "property": "surface energy and band edges", "of": {"face": "(1 1 0)", "terminations": ["Zn2Se2, with MgZnSe2 at 2.03 Å beneath it as cut", "MgZnSe2, with Zn2Se2 at 2.03 Å beneath it as cut"]}, "method": {"name": "r²SCAN on a slab, with HSE06 for the band edges that are marked so", "program": "dft", "known_error": "In our tests on ten faces, ionisation energies were on average 0.4 eV off in HSE06 and 0.8 in r²SCAN, and up to 1.1 and 1.7 too low (MgO), and seven faces' affinities 0.3 and 0.4 eV off on average, and up to 0.9 and 1.2; the surface energy is untested."}, "notes": ["The cut breaks 6.4 Zn–Se (2.46 Å) and 2.1 Mg–Se (2.55 Å) bonds per nm², for the two new faces together.", "The slab's two sides differ, so its energy and stress are their means, and any pair of numbers is in the order of the terminations.", "The slab is bare and stoichiometric. A learned potential (PET-OMat) chose its cut and starting positions, from which r²SCAN relaxed it, with its middle held. A reconstruction may have been missed.", "The remaining notes are on the crystal's structure and ground state.", "The gap in r²SCAN is typically 20 to 30% too narrow, by our tests."], "values": {"mean_surface_energy_J_per_m2": 0.44, "ionisation_energy_eV": [6.25, 5.99], "electron_affinity_eV": [4.13, 3.86], "ionisation_energy_hse06_eV": [6.59, 6.34], "electron_affinity_hse06_eV": [3.95, 3.7], "mean_tensile_surface_stress_averaged_over_directions_N_per_m": 0.3, "outer_atoms_move_out_from_slab_middle_A": [{"Se": 0.16, "Zn": -0.5}, {"Zn": -0.5, "Mg": -0.41, "Se": 0.14}]}, "structure": {"cell": {"a": 5.738}, "sites": [["Mg", "1a", 0, 0, 0], ["Zn", "3c", 0, 0.5, 0.5], ["Se", "4e", 0.2562, 0.2562, 0.2562]], "relaxed_in": "r²SCAN", "starting_structure": "an ordered model of a disordered alloy, made by putting other elements into a structure from the Materials Project or the Crystallography Open Database and relaxing it with the learned potential PET-OMat", "slab": {"atoms": 40, "thickness_A": 20.3, "surface_cell": {"a": 5.74, "b": 8.11, "gamma": 90.0}}}, "ground_state": {"method": "r²SCAN", "program": "dft", "energy_above_hull_meV_per_atom": 14, "magnetic_order": "none"}, "run_times": {"this_property": ["The learned potential PET-OMat, first guess at the structure, which DFT may not use (8 atoms): 9 s on 4 vCPUs (AMD EPYC).", "The learned potential PET-OMat, screening and relaxations of candidate slabs, 4 runs (at most 128 atoms): from 31 s (1 face) to 2.2 min (9 faces) on 16 vCPUs, summing to 5.2 min.", "r²SCAN single point, 9 runs: from 27 s (40 atoms, 12 k-points, cell with vacuum) to 6.3 min (96 atoms, 21 k-points, cell with vacuum) on 16 vCPUs (AMD EPYC), summing to 24 min.", "r²SCAN single point, 10 runs: from 7 s (8 atoms, 72 k-points) to 82 s (8 atoms, 1,176 k-points) on 4 vCPUs (AMD EPYC), summing to 5.0 min.", "r²SCAN relaxation in a fixed cell, 4 runs (cell with vacuum): from 9 s (24 atoms, 9 k-points, 3 steps) to 21 s (40 atoms, 6 k-points, 4 steps) on 16 vCPUs (AMD EPYC), summing to 53 s.", "r²SCAN single point with band energies, 2 runs (cell with vacuum): 40 s (32 atoms, 16 k-points, bands at 20 k-points) and 61 s (40 atoms, 12 k-points, bands at 22 k-points) on 16 vCPUs (AMD EPYC).", "r²SCAN single point with band energies (8 atoms, 54 k-points, bands at 1 k-point): 6 s on 4 vCPUs (AMD EPYC).", "HSE06 single point (8 atoms, 54 k-points): 7 s on 16 vCPUs (AMD EPYC).", "HSE06 single point, 2 runs (24 atoms, cell with vacuum): 3.7 min (9 k-points) and 4.7 min (6 k-points) on 16 vCPUs (AMD EPYC).", "Together these used 11 vCPU-hours.", "These runs were for 5 cuts of its faces together."]}}